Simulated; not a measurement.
{"formula": "TmAu", "space_group": "Cmcm", "property": "optical response and colour of a metal", "method": {"name": "r²SCAN", "program": "our DFT code", "known_error": "In our tests on 21 metals, its reflectance near 633 nm missed the measured one by 4 percentage points in the median, but by 19 to 28 in copper, TiN and AuAl₂, and in an earlier test by 38 in VN."}, "notes": ["The spectrum is that of independent particles, without local fields or spin–orbit coupling. The free electrons' damping isn't calculated, but taken as 0.1 eV. The transitions between bands are smeared by 0.1 eV, and their lifetimes, which would smooth peaks and dips, are left out.", "A reflectance is a flat surface's at normal incidence, and the colour is that of its mirror reflection in daylight. They and ε are means over polarisations. The film is free-standing and has that mean ε, and the sunlight is AM1.5G. The sphere is far smaller than the wavelength, and a value for a range is a mean over photon energy.", "r²SCAN puts the filled d bands of Au too high, so any transitions from them begin too low, in a true metal by some tenths of an eV. The 4f electrons of Tm are held in the core, so every transition from or to them is missing.", "The lowest plasmon is taken as the first energy at which ε₁ rises through zero with an ε₂ under 2, or under 5 if that zero is sharp. The strongest peak of energy loss can lie far higher. Over 8 eV ε₁ often grazes zero, so the plasmon can be many eV wide, and another zero could have counted. Its energy hasn't been tested against measurement.", "The remaining notes are on the crystal's structure and ground state.", "Tm is calculated as trivalent, with its 4f electrons held in the core, so their moment and levels are left out. Its PAW file is pslibrary's, regenerated with an added f projector that was set by agreement with VASP.", "The ground state's values with spin–orbit coupling are our DFT code's without it, plus the changes that VASP finds in r²SCAN, since our DFT code can't add it with our PAW files that hold 4f electrons in the core."], "caution": "The crystal's structure or ground state is in some doubt; see the notes after the results.", "structure": {"cell": {"a": 3.644, "b": 10.773, "c": 4.588}, "sites": [["Tm", "4c", 0, 0.1388, 0.25], ["Au", "4c", 0, 0.411, 0.25]], "relaxed_in": "r²SCAN", "starting_structure": "a calculated one from the Materials Project"}, "values": {"unscreened_plasma_energy_of_free_electrons_eV": 4.15, "least_unscreened_plasma_energy_over_polarisations_eV": 3.81, "polarisation_of_plasmon_and_onset": "along a", "lowest_plasmon_eV": 13.67, "interband_onset_eV": null, "reflectance_percent": {"450 nm": 58, "550 nm": 61, "633 nm": 65, "650 nm": 65}, "permittivity_at_633_nm": {"ε1": -9.8, "ε2": 16}, "interband_ε2": {"0.5 eV": 62, "0.75 eV": 51, "1 eV": 41, "1.25 eV": 37, "1.5 eV": 25, "2 eV": 15, "3 eV": 4.0, "5 eV": 6.1}, "plasmonic_quality_−ε1/ε2_at_633_nm": 0.62, "colour_CIELAB": {"L*": 83, "a*": 1, "b*": 4, "C*": 4}, "sunlight_absorbed_by_an_opaque_piece_percent": 35, "daylight_through_a_10_nm_film_percent": 33, "width_of_hyperbolic_range_eV": 0.0, "absorption_of_a_small_sphere_in_water_um2_per_um3": {"400 to 700 nm": 30, "700 to 1350 nm": 4.5}, "mean_interband_ε2_from_800_to_2500_nm": 42}, "ground_state": {"method": "r²SCAN", "program": "our DFT code", "energy_above_hull_meV_per_atom": 0, "magnetic_order_without_4f_moments": "none"}, "notes_on_the_results": {"notes": ["The free electrons' plasma energy is 4.15 eV (4.4 along a, 3.8 along b and 4.2 along c). The plasmon is given for light polarised along a, where the crystal conducts best. That polarisation's ε₁ first rises through zero at 4.13 eV, but with an ε₂ of 3.8 that is too damped to count as a plasmon. With such a loss a zero counts only if its width is under a fifth of its energy, and this one's width is 1.67 eV. The lowest zero that is sharp, or has little loss, is the plasmon at 13.67 eV.", "Up to 8 eV, the mean ε₂ of the transitions between bands has local peaks of 6.0 at 3.6 eV and 7.0 at 5.7 eV. For light polarised along a, the ε₂ of the transitions between bands is already over 1 at 0.3 eV, the lowest energy that is looked at, so no onset is given. A clear window, in which it stays under 1 just above the plasmon, is looked for only where the plasmon lies under 5 eV.", "At 633 nm, depending on the polarisation, it reflects 67% along a, 66% along b and 61% along c, a contrast of 7 points by the unrounded values.", "Between 0.5 and 5 eV, a small sphere of it in water absorbs with its most prominent peak at 3.07 eV, where its cross-section for each volume is 69 μm² per μm³ and ε is −3.1 + 3.1i for the polarisation that absorbs most. The sphere's plasmon needs ε₁ near −3.5 and a small ε₂.", "From 6.06 eV to 7.53 eV, ε₁ is negative for one polarisation and positive for another, and that is the widest of several such stretches. But to count as hyperbolic it has to be larger in size than ε₂ in both, and no such range is 0.05 eV wide. Within that stretch it comes nearest at 7.36 eV, where ε is 0.79 + 5.1i along a, −0.38 + 7.2i along b and −1.8 + 4.8i along c.", "The remaining notes are on the crystal's structure and ground state.", "Only estimates put some other structures of this formula higher, so one may still be lower. They rest partly on a stored DFT result in VASP's r²SCAN, shifted by a fit to the scale of our DFT code's r²SCAN, and partly on a structure that a learned potential relaxed, and DFT didn't."]}, "run_times": {"this_property": ["Our DFT code, r²SCAN single point with independent-particle optics (4 atoms, 648 k-points, 37 empty bands): 15 min on 4 vCPUs (AMD EPYC)."]}}